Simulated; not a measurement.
{"material": "Pm-3m YPd₃(100) on I4/mmm TaNi₂(112)", "family": "joints between two conductors", "design": {"substrate": "TaNi2", "film": "YPd3", "fit": 1}, "method": "One abrupt interface between two stoichiometric slabs in vacuum, at 0 K, with the film strained to the substrate. Indices are on the axes of each space group's standard setting. Each crystal was relaxed beforehand in r²SCAN+rVV10 in VASP. The learned potential PET-MAD ranked its faces and endings, and with D3 chose the arrangement, and but for magnetic metals and some other magnets set the film's thinning and inner displacements and each slab's far face, which DFT holds as they are. r²SCAN+rVV10 in our DFT code (PAW, 480 eV, dipole correction) relaxed up to 6 Å on each side of the interface, and the same atoms of each slab alone, for up to three pairs of endings. The values are those of the pair with the highest work of separation less the cost of its two cuts, which is the potential's less what the bare slabs gain in DFT.", "check_against_measurements": {"summary": "The works were compared with published values for 30 pairs. The 6 pairs of solid elements, whose values rest on estimated surface energies, were 0.27 J/m² off (root mean square), but the 24 of a metal on a carbide, nitride or boride, mostly measured as liquid drops and then raised by 28% (the median by which the solid metals' calculated surface energies exceed their liquids' measured surface tensions), were 1.3 J/m² too high on average, and their differences hardly beat predicting none (1.15 against 1.26 J/m²). The work functions of 41 faces, nearly all of elements, were 0.31 eV off, and 0.11 eV too low on average. Works between other compounds, and the distance, are unchecked. About a fifth of the library was added after this comparison: most of its magnets, ordered alloys and semimetals, every crystal of over 24 atoms, and those with Pr, Nd or a noble gas.", "properties": {"work of separation": {"bar": "missed, with an error in a change of 1.18 J/m², against a bar of 0.45 and 1.44 for predicting no change", "least_change_taken_as_resolved": "1.45 J/m²"}, "contact potential": {"bar": "missed, with an error in a change of 0.41 eV, against a bar of 0.30 and 0.82 for predicting no change", "least_change_taken_as_resolved": "0.45 eV"}}}, "warnings": ["Nothing tests how far the two crystals would react in time, or whether this interface could be grown. Other faces, endings or oxygen contents can give very different values."], "caution": "Some of these results are doubtful; see the notes after them.", "substrate": {"formula": "TaNi2", "space_group": "I4/mmm", "lattice_lengths_A": [3.135, 3.135, 7.807], "face": "(112)", "cells_in_the_ending": 1, "outer_planes_before_relaxing": "Ta, Ni at 0.6 Å, Ni at 1.3 Å, Ta at 1.9 Å", "on_the_relaxed_bare_face": "each element's outermost atom lies at a depth of 0.0 Å for Ta and 0.5 Å for Ni", "bare_work_function_eV": 3.46}, "film": {"formula": "YPd3", "space_group": "Pm-3m", "lattice_lengths_A": [4.083, 4.083, 4.083], "face": "(100)", "cells_in_the_ending": 1, "outer_planes_before_relaxing": "Pd₂, YPd at 2.0 Å", "on_the_relaxed_bare_face": "each element's outermost atom lies at a depth of 0.0 Å for Pd and 2.0 Å for Y", "note": "The lattice lengths are the unstrained crystal's, and the bare levels the strained film's.", "bare_work_function_eV": 4.83}, "fit": "5 cells of YPd₃(100) on 4 of TaNi₂(112), with [02-1] along [1-10], in 79.6 Å² and 132 atoms; the film is strained by −1.7% and −2.9% in the plane and +2.3% along its normal", "values": {"work_of_separation_J_per_m2": 4.37, "shortest_distance_across_A": 2.49, "contact_potential_eV": 1.37}, "standard_errors": {}, "definitions": {"work_of_separation_J_per_m2": "The energy to part the interface into two relaxed slabs, with the film still strained.", "shortest_distance_across_A": "The shortest distance between an atom of the substrate and one of the film.", "contact_potential_eV": "The film's work function less the substrate's, on the bare faces that join."}, "search": ["the learned potential PET-MAD, with D3's dispersion, relaxed 48 placings of 6 pairs of endings, and has a work of separation of 4.70 J/m² for this one", "TaNi₂ ends, before relaxing and in one cell of its face, in Ta, Ni at 0.6 Å, Ni at 1.3 Å, Ta at 1.9 Å", "YPd₃ ends, before relaxing and in one cell of its face, in Pd₂, YPd at 2.0 Å"], "other_endings": ["in the same DFT with TaNi₂ ending in Ni, Ni at 0.6 Å, Ta at 1.3 Å, Ni at 1.9 Å, which ranks 0.23 J/m² behind: contact potential +0.30 eV and work of separation 4.13 J/m², with a bare work function of 4.52 eV for TaNi₂ and Pd–Ni nearest across (its joined cell's furthest atom, of Ni, moved 2.68 Å; less sure, for a rearranged joined cell)", "in the same DFT with TaNi₂ ending in Ni, Ta at 0.6 Å, Ni at 1.3 Å, Ni at 1.9 Å, which ranks 0.25 J/m² behind: contact potential +0.96 eV and work of separation 3.83 J/m², with a bare work function of 3.87 eV for TaNi₂ and Pd–Ni nearest across (its joined cell's furthest atom, of Ni, moved 1.43 Å; less sure, for a rearranged joined cell)"], "bonding": "shortest distance across 2.49 Å (Pd–Ni, the film's atom first); contacts within 1.17 times their covalent radii and 0.7 Å of both atoms' shortest: Pd–Ni 22.6 per nm² at 2.49–3.07 Å, Pd–Ta 28.9 per nm² at 2.54–3.24 Å", "structure": {"cell_A": [[8.867, 0.0, 0.0], [0.0, 8.978, 0.0], [0.0, 0.0, 35.84]], "symbols": "Ni Ni Ta Ni Ni Ta Ni Ni Ta Ni Ni Ta Ni Ni Ta Ni Ni Ta Ni Ni Ta Ni Ni Ta Ni Ni Ta Ni Ni Ta Ni Ni Ta Ni Ni Ta Ni Ni Ta Ni Ni Ta Ni Ni Ta Ni Ni Ta Ni Ni Ta Ni Ni Ta Ni Ni Ta Ni Ni Ta Ni Ni Ta Ni Ni Ta Ni Ni Ta Ni Ni Ta Y Pd Pd Pd Y Pd Pd Pd Y Pd Pd Pd Y Pd Pd Pd Y Pd Pd Pd Y Pd Pd Pd Y Pd Pd Pd Y Pd Pd Pd Y Pd Pd Pd Y Pd Pd Pd Y Pd Pd Pd Y Pd Pd Pd Y Pd Pd Pd Y Pd Pd Pd Y Pd Pd Pd", "substrate_atoms": 72, "positions_from_the_learned_potential_A": [[2.2, 3.18, 6.52], [8.86, 4.34, 6.92], [2.21, 0.97, 7.57], [4.43, 2.17, 7.93], [2.22, 3.15, 8.92], [8.87, 4.38, 9.36], [2.21, 0.95, 10.1], [8.86, 2.16, 10.6], [2.22, 3.26, 11.37], [4.42, 4.41, 12.01], [2.24, 1.09, 12.59], [8.86, 2.19, 13.24], [2.26, 3.37, 13.8], [0.03, 4.44, 14.58], [2.21, 1.16, 15.07], [4.4, 2.14, 15.99], [2.25, 3.52, 16.22], [8.84, 8.96, 17.14], [2.2, 7.67, 6.52], [8.86, 8.83, 6.92], [2.21, 5.46, 7.57], [4.43, 6.66, 7.93], [2.22, 7.64, 8.92], [8.87, 8.87, 9.36], [2.21, 5.44, 10.1], [8.86, 6.65, 10.6], [2.22, 7.75, 11.37], [4.45, 8.9, 12.01], [2.19, 5.57, 12.6], [8.84, 6.68, 13.25], [2.19, 7.86, 13.8], [8.83, 8.92, 14.6], [2.23, 5.66, 15.11], [4.42, 6.66, 15.94], [2.19, 8.0, 16.22], [0.07, 4.46, 17.14], [6.63, 3.18, 6.52], [4.43, 4.34, 6.92], [6.65, 0.97, 7.57], [8.87, 2.17, 7.93], [6.65, 3.15, 8.92], [4.43, 4.38, 9.36], [6.65, 0.95, 10.1], [4.43, 2.16, 10.6], [6.65, 3.26, 11.37], [8.85, 4.43, 11.95], [6.67, 1.03, 12.7], [4.47, 2.17, 13.29], [6.67, 3.31, 13.91], [4.45, 4.38, 14.72], [6.61, 1.1, 15.27], [8.86, 2.22, 15.83], [6.63, 3.35, 16.4], [4.31, 8.87, 17.28], [6.63, 7.67, 6.52], [4.43, 8.83, 6.92], [6.65, 5.46, 7.57], [8.87, 6.66, 7.93], [6.65, 7.64, 8.92], [4.43, 8.87, 9.36], [6.65, 5.44, 10.1], [4.43, 6.65, 10.6], [6.65, 7.75, 11.37], [0.01, 8.92, 11.96], [6.64, 5.52, 12.71], [4.44, 6.65, 13.28], [6.61, 7.8, 13.9], [4.4, 8.87, 14.71], [6.66, 5.57, 15.28], [0.0, 6.69, 15.86], [6.66, 7.88, 16.35], [4.43, 4.46, 17.27], [6.11, 2.94, 29.32], [5.22, 0.24, 29.05], [7.0, 1.14, 27.14], [4.34, 2.04, 27.15], [6.11, 2.94, 25.03], [5.22, 0.24, 25.04], [7.0, 1.1, 22.94], [4.36, 1.99, 22.95], [6.2, 2.85, 20.91], [5.19, 0.13, 20.79], [6.58, 0.51, 18.4], [4.59, 2.28, 18.69], [7.88, 8.32, 29.32], [7.0, 5.63, 29.05], [8.77, 6.53, 27.14], [6.11, 7.43, 27.15], [7.89, 8.32, 25.03], [7.0, 5.63, 25.04], [8.68, 6.52, 22.99], [6.07, 7.46, 22.91], [7.94, 8.41, 20.72], [6.89, 5.77, 20.94], [8.22, 6.65, 18.44], [5.51, 6.8, 18.39], [2.56, 1.14, 29.32], [1.68, 7.43, 29.05], [3.45, 8.32, 27.14], [0.79, 0.24, 27.15], [2.57, 1.14, 25.03], [1.68, 7.43, 25.04], [3.49, 8.34, 22.95], [0.79, 0.28, 23.01], [2.6, 1.15, 20.68], [1.63, 7.41, 21.28], [2.33, 5.92, 17.71], [1.77, 8.1, 18.85], [4.34, 6.53, 29.32], [3.45, 3.83, 29.05], [5.22, 4.73, 27.14], [2.57, 5.63, 27.15], [4.34, 6.53, 25.03], [3.45, 3.84, 25.04], [5.25, 4.76, 22.95], [2.56, 5.58, 22.99], [4.13, 6.42, 20.66], [3.51, 3.8, 21.07], [6.69, 4.39, 18.65], [2.15, 3.59, 18.85], [0.79, 4.73, 29.32], [8.77, 2.04, 29.05], [1.68, 2.94, 27.14], [7.89, 3.83, 27.15], [0.79, 4.73, 25.03], [8.77, 2.04, 25.04], [1.71, 2.95, 22.98], [7.89, 3.87, 22.95], [0.65, 4.86, 20.68], [0.01, 2.08, 21.09], [2.16, 1.38, 17.61], [8.51, 2.31, 18.51]], "relaxed_positions_A": [[2.2, 3.18, 6.52], [8.86, 4.34, 6.92], [2.21, 0.97, 7.57], [4.43, 2.17, 7.93], [2.22, 3.15, 8.92], [8.87, 4.38, 9.36], [2.21, 0.95, 10.1], [8.86, 2.16, 10.6], [2.22, 3.26, 11.37], [4.42, 4.4, 12.0], [2.23, 1.07, 12.59], [8.85, 2.18, 13.25], [2.25, 3.36, 13.82], [0.03, 4.42, 14.61], [2.22, 1.13, 15.07], [4.43, 2.11, 15.97], [2.25, 3.48, 16.24], [8.83, 8.92, 17.14], [2.2, 7.67, 6.52], [8.86, 8.83, 6.92], [2.21, 5.46, 7.57], [4.43, 6.66, 7.93], [2.22, 7.64, 8.92], [8.87, 8.87, 9.36], [2.21, 5.44, 10.1], [8.86, 6.65, 10.6], [2.22, 7.75, 11.37], [4.44, 8.89, 12.0], [2.2, 5.56, 12.6], [8.84, 6.66, 13.26], [2.2, 7.84, 13.81], [8.85, 8.9, 14.6], [2.24, 5.63, 15.11], [4.43, 6.64, 15.89], [2.19, 7.96, 16.23], [0.07, 4.43, 17.16], [6.63, 3.18, 6.52], [4.43, 4.34, 6.92], [6.65, 0.97, 7.57], [8.87, 2.17, 7.93], [6.65, 3.15, 8.92], [4.43, 4.38, 9.36], [6.65, 0.95, 10.1], [4.43, 2.16, 10.6], [6.65, 3.26, 11.37], [8.86, 4.42, 11.96], [6.67, 1.02, 12.7], [4.47, 2.16, 13.29], [6.67, 3.3, 13.92], [4.46, 4.34, 14.73], [6.62, 1.07, 15.26], [8.86, 2.19, 15.82], [6.65, 3.34, 16.37], [4.33, 8.82, 17.28], [6.63, 7.67, 6.52], [4.43, 8.83, 6.92], [6.65, 5.46, 7.57], [8.87, 6.66, 7.93], [6.65, 7.64, 8.92], [4.43, 8.87, 9.36], [6.65, 5.44, 10.1], [4.43, 6.65, 10.6], [6.65, 7.75, 11.37], [0.01, 8.91, 11.95], [6.64, 5.51, 12.7], [4.45, 6.64, 13.28], [6.62, 7.79, 13.92], [4.41, 8.86, 14.7], [6.65, 5.55, 15.29], [0.01, 6.67, 15.84], [6.66, 7.87, 16.36], [4.46, 4.39, 17.29], [6.1, 2.95, 29.34], [5.21, 0.25, 29.07], [6.98, 1.15, 27.17], [4.32, 2.05, 27.17], [6.1, 2.94, 25.06], [5.21, 0.25, 25.06], [6.98, 1.11, 22.98], [4.33, 2.02, 22.97], [6.16, 2.87, 20.97], [5.18, 0.19, 20.84], [6.57, 0.46, 18.45], [4.56, 2.2, 18.71], [7.87, 8.33, 29.34], [6.98, 5.64, 29.07], [8.76, 6.54, 27.17], [6.1, 7.43, 27.17], [7.87, 8.33, 25.06], [6.98, 5.64, 25.06], [8.67, 6.52, 23.01], [6.06, 7.45, 22.91], [7.89, 8.35, 20.79], [6.9, 5.71, 20.94], [8.18, 6.62, 18.42], [5.48, 6.65, 18.3], [2.55, 1.15, 29.34], [1.66, 7.43, 29.07], [3.44, 8.33, 27.17], [0.78, 0.25, 27.17], [2.55, 1.15, 25.06], [1.66, 7.44, 25.06], [3.48, 8.35, 22.97], [0.77, 0.29, 23.02], [2.56, 1.15, 20.74], [1.63, 7.43, 21.3], [2.39, 5.87, 17.71], [1.75, 8.05, 18.85], [4.32, 6.54, 29.34], [3.43, 3.84, 29.07], [5.21, 4.74, 27.17], [2.55, 5.64, 27.17], [4.32, 6.54, 25.06], [3.44, 3.84, 25.06], [5.23, 4.76, 22.97], [2.56, 5.6, 23.0], [4.18, 6.49, 20.72], [3.48, 3.83, 21.06], [6.73, 4.27, 18.68], [2.12, 3.54, 18.84], [0.78, 4.74, 29.34], [8.75, 2.05, 29.07], [1.66, 2.95, 27.17], [7.87, 3.84, 27.17], [0.78, 4.74, 25.06], [8.76, 2.05, 25.06], [1.69, 2.96, 22.98], [7.89, 3.86, 22.98], [0.69, 4.85, 20.75], [-0.04, 2.07, 21.09], [2.18, 1.31, 17.6], [8.55, 2.22, 18.51]], "largest_force_eV_per_A": 0.044}, "notes_on_the_results": {"warnings": ["The joined cell has rearranged, moving an atom of Pd in YPd₃ by 2.9 Å, and another search could end elsewhere."]}, "run_times": ["structure search with the learned potential PET-MAD and D3 (132 atoms): 282 s on 16 vCPUs (Intel Xeon).", "r²SCAN+rVV10 relaxation of a slab in our DFT code, 7 runs (60 to 132 atoms): 32 to 1,091 s each on 16 vCPUs (AMD EPYC, Intel Xeon).", "r²SCAN+rVV10 single point of a slab in our DFT code, 7 runs (60 to 132 atoms): 58 to 1,123 s each on 16 vCPUs (Intel Xeon)."]}